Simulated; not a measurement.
{"step": "MoOCl4* + H* → MoOCl3* + HCl*", "covered_by": "H*, 20 in the cell, or 14.8 a nm²", "face": "Mo₃Si(110)", "about": "Part of a network of reactions for the thermal atomic layer deposition of Mo3Si on itself. The slab was cut from the crystal at rev-vdW-DF2's lattice (a = 4.891 Å), and is 6.7 Å thick, with its lowest 44% of atoms held and Si outermost. In rev-vdW-DF2 it had the lowest surface energy of 15 endings of 5 low-index faces that aren't polar, each in its smallest cell, at chemical potentials midway between those of the film's equilibria with its two neighbouring solids. In rev-vdW-DF2's tests of this slab with Cl, CO and an adatom, a finer k-mesh than the energies' moved an energy of adsorption by up to 0.008 eV (0.5%), a wider cell (where the site was the same) by 0.005 eV (0.3%), and more held layers by 0.05 eV (3.1%), where the percentages are of those energies' mean size.", "method": "Plane-wave PAW DFT in our DFT code. rev-vdW-DF2 made the structures and vibrations, from starts that learned potentials proposed, and r²SCAN+rVV10, optB88-vdW and RPBE are single points on those structures. optB88-vdW is close kin to rev-vdW-DF2, so their agreement shows little. RPBE has no dispersion, so it binds large fragments too weakly, to the slab and to each other. A star marks what is adsorbed. Energies are electronic, with no zero-point energy unless they say so. PET-MAD ran with D3 dispersion. The slab is Mo48Si24, with its lowest 32 atoms held, in a cell of 1.35 nm² by 25 Å, with a dipole correction. Its k-mesh is 2×2 shifted for structures and 3×3 shifted for energies, which are extrapolated from a Gaussian smearing of 0.2 eV. Each energy had a search for lower electronic states. rev-vdW-DF2's also tested for a magnet, and the other methods have spin only where it found one. In a bond or a structure the slab's atoms are marked (s) and the layer's (l), and z is from the slab's highest atom under the layer alone. Atoms count as bonded within 1.22 times the sum of their covalent radii plus 0.1 Å, and hollows of different stacking aren't told apart. Wavenumbers are with the slab held still, so by the reduced mass the stretch of a bond to one of its atoms is too low, by up to about half where that atom is much the lighter. The layer is held still too, so the stretch of a heavy atom's bond to one of its light atoms can be several times too low. The layer's copies are spectators, and whatever the equation names is added to them. Every structure has that same count, which stay whole on the slab but are arranged anew, and its energy is taken against the layer alone, as its own search arranged it, which needn't be the lowest way. What is added can squeeze the spectators into the rest of a small cell, which can cost more than on a wide face at this coverage. Only a metal atom that is added, bare or in a complex, may bond to spectators, and not if one of its ligands is their like. Any other bond to one counts as another species, and so as another step. Whether such a layer would form, or last at a process's temperature, isn't tested here. Each reactant and product is at its lowest found, in a cell of its own with the whole layer. But MoOCl4* was sought by landing the free molecule, so a lower form may lie behind a barrier. A path may pass through such a form, and the values still count from the given one.", "the_layer_alone_in_rev-vdW-DF2": {"copies_by_their_bonds": {"H to 1 Mo": 8, "H to 3 Mo": 7, "H to 1 Si": 4, "H to 1 Mo and 1 Si": 1}}, "search": "The learned potential PET-MAD began 36 scans and 80 guesses with the bonds half made, tried tops in 144 further arrangements of the spectators, and refined the lowest. DFT tried 2 of its lowest paths, and a lower one may exist. Moves between sites, of the spectators too, are taken to be faster than the step.", "known_errors": ["Against 15 barriers of small molecules on Ru, Rh, Ir and NiAl, derived from measurements (three are those of functionals that match molecular beams, one of them RPBE), the mean absolute error was 0.41 eV (46% of the mean size) in rev-vdW-DF2, 0.50 (55%) in r²SCAN+rVV10, 0.35 (39%) in optB88-vdW and 0.16 (18%) in RPBE. On average rev-vdW-DF2 put the 7 from the gas 0.56 eV (77%) too low, the 5 splittings on the surface 0.29 eV (31%) too low and the 3 recombinations 0.28 eV (22%) too high. In rev-vdW-DF2, 29 differences between them of over 0.2 eV (0.87 on average) were 58% off, and 86% had the right sign. So rev-vdW-DF2 missed our pass mark (0.2 eV and 25%, with differences under 50% off and 85% right in sign). RPBE met it. Trends between faces are barely tested. No measured case had a halogen, a precursor or a large ligand, or was on Mo or a silicide.", "In all 26 whole reactions that were checked against tabulated enthalpies (of metal halides, carbonyls and RuO₄), all four methods put the way from the gaseous precursor to the film too far uphill, by a mean 1.6 to 1.9 eV a molecule (47% to 57% of the mean size). Their spread doesn't show this error, and how it's shared among the steps is unknown.", "That check is of clean faces. Among spectators only two values were checked, water's binding among O on Ru and CO's barrier to burning among O on Rh (with 0.44 of a layer, against the measured 0.5), and the mean absolute error was 0.18 eV (20% of the mean size) in rev-vdW-DF2, 0.33 (37%) in r²SCAN+rVV10, 0.18 (21%) in optB88-vdW and 0.27 (30%) in RPBE. These are too few for a pass.", "A lower arrangement may exist. A fragment that is no step's reactant has seldom had such a start.", "Of 161 random states and tops on covered faces, a search twice as long from another seed found one lower by over 0.1 eV for 29 (18%), by 1.12 eV at most, and only a higher one for 25. It found one for 1 of the 2 that had none.", "In 14 random cases with no spin in the narrower cells, VASP's r²SCAN+rVV10 gave the saddles' heights over their two ends within 0.008 eV of this program's on average (1.0% of their mean size), and 0.04 eV at worst."], "outcome": "The top is a saddle that was converged on DFT's forces, with a negative curvature along its mode. DFT relaxations from its two sides gave the structures before and after it. Those could stop at 0.05 eV/Å, so either may be a shelf and no true minimum.", "top_above_the_reactants_eV": {"covered": {"rev-vdW-DF2": 1.95, "r²SCAN+rVV10": 2.09, "optB88-vdW": 1.97, "RPBE": 1.69, "range": "0.40 eV, 21% of their mean size (0.14 eV without RPBE)"}, "clean": {"rev-vdW-DF2": 1.03, "r²SCAN+rVV10": 1.12, "optB88-vdW": 0.95, "RPBE": 0.85}}, "rise_of_the_top_from_the_clean_face_eV": {"rev-vdW-DF2": 1.33, "r²SCAN+rVV10": 0.94, "optB88-vdW": 1.47, "RPBE": 1.22, "range": "0.53 eV, 43% of their mean size (0.53 eV without RPBE)", "signs": "agree"}, "rates": {"about": "By transition-state theory, at kT/h over the highest in free energy of the top and the two sides, with no tunnelling, diffusion or count of equivalent paths. Where two fragments meet, a constant is per site, and is to be multiplied by both coverages. The adsorbate's atoms vibrate harmonically on a rigid slab, with imaginary modes and those under 50 cm⁻¹ raised to that, which understates the entropy of what is loosely bound. They leave out the layer's own vibrations and the entropy of its arrangements. The products apart have no energy here, so no rise to them is counted.", "°C": [200, 300, 400], "forward": {"rev-vdW-DF2_zero_point_change_to_the_top_eV": -0.09, "rev-vdW-DF2_prefactor_over_the_top_at_300_°C_per_s": "4.0e+13", "log10_rate_constant_per_s": {"rev-vdW-DF2": [-6.3, -2.8, -0.3], "r²SCAN+rVV10": [-7.8, -4.0, -1.3], "optB88-vdW": [-6.5, -2.9, -0.4], "RPBE": [-3.5, -0.5, 1.7], "range": [4.3, 3.5, 3.0], "range_without_RPBE": [1.5, 1.2, 1.0]}}}, "in_rev-vdW-DF2": {"apart": {"MoOCl4*": "Mo to 2 Mo and 2 Si; Cl to 1 Mo (×2); Cl to 1 Si; O to 1 Mo and 1 Si", "H*": "H to 1 Si"}, "along_the_path": {"before": {"eV_against_the_top_on_the_structures_mesh": -0.62, "parting_Mo1–Cl2_Å": 2.97, "forming_Cl2–H7_Å": 2.37, "bonded": "Mo to 2 Mo and 1 Si; Cl to 1 Mo (×2); O to 1 Mo; H to 2 Mo and 1 Si"}, "top": {"eV_against_the_top_on_the_structures_mesh": 0.0, "parting_Mo1–Cl2_Å": 3.1, "forming_Cl2–H7_Å": 1.46, "bonded": "Mo to 2 Mo and 1 Si; Cl to 1 Mo (×2); O to 1 Mo; H to 1 Mo"}, "after": {"eV_against_the_top_on_the_structures_mesh": -0.09, "parting_Mo1–Cl2_Å": 3.3, "forming_Cl2–H7_Å": 1.3, "bonded": "Mo to 2 Mo and 1 Si; Cl to 1 Mo; O to 1 Mo"}}, "at_the_top": {"bonds_to_the_slab_Å": {"Mo1–Si(s)": [2.42], "Mo1–Mo(s)": [3.02, 3.14], "Cl2–Mo(s)": [2.92], "Cl4–Mo(s)": [2.57], "O6–Mo(s)": [2.14], "H7–Mo(s)": [2.08]}, "own_bonds_Å": {"Mo1–Cl3": 2.39, "Mo1–Cl4": 2.41, "Mo1–Cl5": 2.35, "Mo1–O6": 1.76, "Cl2–H7": 1.46}, "bader_charge_e": -1.1, "bader_charges_e": {"Mo1": 1.56, "Cl2": -0.36, "Cl3": -0.53, "Cl4": -0.53, "Cl5": -0.5, "O6": -0.88, "H7": 0.14}, "work_function_eV": {"the_layer_alone": 5.22, "with_it": 5.61}, "wavenumbers_cm-1": "129i 47 60 64 86 94 112 127 149 162 186 221 230 274 320 343 375 477 488 774 1185", "to_the_nearest_spectators_Å": ["H7–H(l) 2.42", "O6–H(l) 2.51", "Cl3–H(l) 2.65"], "structure_Å": "Mo1 0.00 0.00 1.79; Cl2 2.32 -2.04 2.02; Cl3 -1.21 -2.00 2.25; Cl4 1.97 1.39 1.81; Cl5 0.32 0.01 4.11; O6 -1.33 1.10 1.42; H7 2.93 -1.20 1.00; Mo(s) -1.52 0.82 -0.70; Mo(s) 1.63 1.00 -0.70; Si(s) 0.12 -1.21 -0.30; Mo(s) 2.55 -2.00 -0.88; H(l) 5.24 -0.57 0.67; H(l) -2.09 3.42 0.88; H(l) -2.87 -3.38 0.71"}}, "doubts": ["Some of these results are doubtful; see the notes after them."], "notes_on_the_results": {"doubts": ["On PET-MAD 6 of 56 starts of MoOCl4* broke up, so it may split where it reaches the slab, as most of those starts put it in a ready hole in the layer. Its state is only the lowest that stayed whole.", "On the clean face, past the top the new bond has formed, but the products are still joined. DFT didn't follow the rest of the way, so the barrier may be too low."]}, "run_times": ["a search for a fragment's layers with the learned potential PET-MAD (104 atoms): 1,509 s on 16 vCPUs (AMD EPYC).", "anneals by molecular dynamics, and relaxations with a learned potential, and not DFT (92 atoms): 93 s on one shared H100.", "relaxations with a learned potential, and not DFT (92 atoms): 1 s on one shared H100.", "rev-vdW-DF2 relaxation of a slab in our DFT code, 5 runs (92 atoms): 91 to 196 s each on 16 vCPUs (AMD EPYC, Intel Xeon).", "rev-vdW-DF2 single point on a slab in our DFT code, with a search for lower electronic states, 4 runs (92 to 99 atoms): 45 to 1,057 s each on 16 vCPUs (AMD EPYC, Intel Xeon).", "a search for a fragment's poses with the learned potential PET-MAD (78 atoms): 909 s on 16 vCPUs (AMD EPYC).", "a search for a step's saddles with the learned potential PET-MAD, 2 runs (79 to 99 atoms): 4,287 to 4,591 s each on 16 vCPUs (AMD EPYC).", "a search for a fragment's poses among spectators with the learned potential PET-MAD (98 atoms): 905 s on 16 vCPUs (Intel Xeon).", "rev-vdW-DF2 search for a saddle and its ends in our DFT code, with the learned potential PET-MAD choosing the steps (99 atoms): 1,856 s on 16 vCPUs (Intel Xeon).", "r²SCAN+rVV10 single point on a slab in our DFT code, with a search for lower electronic states, 2 runs (92 to 99 atoms): 319 to 528 s each on 16 vCPUs (Intel Xeon).", "optB88-vdW single point on a slab in our DFT code, with a search for lower electronic states, 2 runs (92 to 99 atoms): 59 to 87 s each on 16 vCPUs (AMD EPYC, Intel Xeon).", "RPBE single point on a slab in our DFT code, with a search for lower electronic states, 2 runs (92 to 99 atoms): 49 to 135 s each on 16 vCPUs (AMD EPYC, Intel Xeon).", "rev-vdW-DF2 force constants of an adsorbate by finite differences in our DFT code, 2 runs (99 atoms): 387 to 822 s each on 16 vCPUs (Intel Xeon)."]}